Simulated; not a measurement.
{"formula": "Sc6PtSe2", "space_group": "P-62m", "property": "plasma frequency and Fermi velocity", "method": {"name": "r²SCAN", "program": "The DFT code and BoltzTraP2 26.3.1", "known_error": "In our tests on 28 metals, its plasma frequencies missed the measured ones by 13% in the median and were mostly too high, most of all in the magnets Fe and FeSn, at 1.7 and 2.6 times the measured."}, "notes": ["BoltzTraP2 interpolated the bands from 120 irreducible k-points. The sums over the Fermi surface are at 300 K, without spin–orbit coupling. The plasma frequency is Drude's, unscreened. All electrons are taken to have one mean free path λ, which isn't calculated. Correlations that make electrons heavier are left out.", "These are the figures of the magnetic order that is given, and can change much with that order."], "caution": "The crystal's structure or ground state is in some doubt; see the notes after the results.", "values": {"plasma_frequency_eV": 2.23, "rms_fermi_velocity_1e5_m_per_s": 1.92, "resistivity_times_mean_free_path_1e-16_ohm_m2": 21.8, "lowest_plasma_frequency_eV": 1.35, "highest_plasma_frequency_eV": 3.35, "resistivity_times_mean_free_path_along_best_axis_1e-16_ohm_m2": 10.3, "resistivity_times_mean_free_path_along_worst_axis_1e-16_ohm_m2": 48.8, "spin_polarisation_of_current_percent": 30}, "structure": {"cell": {"a": 7.52, "c": 3.714}, "sites": [["Sc", "3f", 0.3998, 0, 0], ["Sc", "3g", 0.7445, 0, 0.5], ["Pt", "1a", 0, 0, 0], ["Se", "2d", "1/3", "2/3", 0.5]], "relaxed_in": "r²SCAN", "starting_structure": "a calculated one from the Alexandria database"}, "ground_state": {"method": "r²SCAN", "program": "dft", "energy_above_hull_meV_per_atom": 101, "magnetic_order": "ferromagnetic", "kind_of_order_is_decided_in_this_method": false}, "notes_on_the_results": {"notes": ["The plasma frequency is 1.35 eV in the ab plane and 3.35 along c, with a root mean square of 2.23.", "The resistivity times λ is 48.8 × 10⁻¹⁶ Ω m² in the ab plane and 10.3 along c, with a harmonic mean of 21.8.", "The mean plasma frequency is 1.80 eV for the majority spin and 1.32 eV for the minority spin, which add in squares. In these sums the two spins have 0.45 and 0.59 states per eV and atom, with root-mean-square velocities of 2.34 and 1.52 × 10⁵ m/s. With one relaxation time, the current's spin polarisation is 30%, in favour of the majority spin.", "The remaining notes are on the crystal's structure and ground state.", "The magnetic order is undecided, since the lowest states are too close to rank with confidence. DFT often gives a metal weak moments that the real one lacks, so this one's may not be real."]}, "run_times": {"this_property": ["r²SCAN single point with band energies, 3 runs (9 atoms, 637 k-points, spin-polarised): from 25 s (bands at 49 k-points) to 47 s (bands at 320 k-points) on 16 vCPUs (AMD EPYC), summing to 1.8 min.", "BoltzTraP2, band interpolation and Boltzmann transport, 2 runs (9 atoms, 14 bands): 7 s (49 irreducible k-points) and 8 s (120 irreducible k-points) on 4 vCPUs (AMD EPYC).", "Together these used 30 vCPU-minutes."]}}